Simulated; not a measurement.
{"formula": "La2Ti2O7", "space_group": "P2_1", "property": "relaxed structure and ground state", "method": {"name": "LAK", "program": "VASP 6.6.1", "in_general": "The crystal is relaxed with density functional theory in VASP, a plane-wave PAW code, using LAK, a meta-GGA functional, with spin. DFT starts from a learned potential's guess (PET-MAD or PET-OMat) where that lies near the starting structure, and from the starting structure too where the guess goes far. A few collinear magnetic orders are tried wherever a moment survives, and the relaxation keeps the starting symmetry unless such an order lowers it. All this is at 0 K, for perfectly ordered crystals, without zero-point energy, spin–orbit coupling, a Hubbard U or long-range dispersion forces. VASP gives the energies, forces and stresses, and our own optimiser moves the atoms and the cell, with the stress corrected for the finite cutoff."}, "structure": {"cell": {"a": 7.82, "b": 5.642, "c": 13.218, "beta": 98.54}, "sites": [["La", "2a", 0.1482, 0, 0.0821], ["La", "2a", 0.2273, 0.6005, 0.4035], ["La", "2a", 0.2788, 0.1054, 0.6141], ["La", "2a", 0.3501, 0.5362, 0.8898], ["Ti", "2a", 0.0325, 0.5936, 0.621], ["Ti", "2a", 0.0757, 0.0527, 0.8227], ["Ti", "2a", 0.4174, 0.5482, 0.1739], ["Ti", "2a", 0.4727, 0.095, 0.3773], ["O", "2a", 0.0355, 0.3465, 0.5193], ["O", "2a", 0.029, 0.9079, 0.6854], ["O", "2a", 0.0857, 0.7946, 0.9057], ["O", "2a", 0.1037, 0.401, 0.7274], ["O", "2a", 0.1206, 0.2726, 0.9303], ["O", "2a", 0.1741, 0.6362, 0.1947], ["O", "2a", 0.2232, 0.0619, 0.392], ["O", "2a", 0.2733, 0.6768, 0.5933], ["O", "2a", 0.3273, 0.0347, 0.8077], ["O", "2a", 0.3844, 0.2802, 0.1038], ["O", "2a", 0.4027, 0.7627, 0.0613], ["O", "2a", 0.4375, 0.4112, 0.3157], ["O", "2a", 0.4747, 0.346, 0.5211], ["O", "2a", 0.4894, 0.9053, 0.2699]], "relaxed_in": "LAK", "starting_structure": "a measured one from the Crystallography Open Database", "before_relaxation": {"space_group": "P2_1", "cell": {"a": 7.8, "b": 5.546, "c": 13.011, "beta": 98.6}, "sites": [["La", "2a", 0.1475, 0, 0.0836], ["La", "2a", 0.2259, 0.587, 0.4007], ["La", "2a", 0.2789, 0.0913, 0.6138], ["La", "2a", 0.3502, 0.5387, 0.8909], ["Ti", "2a", 0.032, 0.5783, 0.6191], ["Ti", "2a", 0.078, 0.0467, 0.8228], ["Ti", "2a", 0.4167, 0.5438, 0.1737], ["Ti", "2a", 0.4729, 0.0815, 0.38], ["O", "2a", 0.03, 0.3173, 0.516], ["O", "2a", 0.033, 0.8813, 0.687], ["O", "2a", 0.089, 0.7873, 0.909], ["O", "2a", 0.098, 0.3723, 0.726], ["O", "2a", 0.121, 0.2633, 0.932], ["O", "2a", 0.175, 0.6203, 0.2], ["O", "2a", 0.224, 0.0423, 0.391], ["O", "2a", 0.275, 0.6433, 0.59], ["O", "2a", 0.327, 0.0183, 0.812], ["O", "2a", 0.387, 0.2723, 0.102], ["O", "2a", 0.401, 0.7523, 0.06], ["O", "2a", 0.441, 0.3863, 0.311], ["O", "2a", 0.479, 0.3153, 0.52], ["O", "2a", 0.483, 0.8783, 0.271]]}}, "values": {"volume_Å3_per_atom": 13.11, "density_g_per_cm3": 5.59, "formation_energy_eV_per_atom": -3.655, "band_gap_eV": 3.5, "least_direct_gap_eV": 3.51, "magnetic_order": "none"}, "measured": ["Measured at an unlisted temperature: a = 7.800 Å, b = 5.546 Å, c = 13.011 Å and β = 98.60° (Gasperin, Acta Crystallographica B, 1975; COD 1001022). The relaxed volume is 3.6% larger. In the measured cell, the relaxed fractional coordinates put every atom within 0.11 Å of its measured place."], "notes_on_the_results": {"notes": ["Relaxed La₂Ti₂O₇: space group P2_1, 44 atoms in the primitive cell, 13.11 Å³ per atom, 5.59 g/cm³", "Neighbours: La1 has 7 O at 2.42 to 2.58 Å [2 more O at 3.41 to 3.46 Å]. La2 has 10 O at 2.40 to 3.04 Å [2 more O at 3.35 to 3.37 Å]. La3 has 9 O at 2.43 to 2.91 Å [3 more O at 3.16 to 3.24 Å]. La4 has 9 O at 2.45 to 3.03 Å [1 more O at 3.15 Å]. Ti1, Ti2, Ti3 and Ti4 have 6 O (5 at 1.77 to 2.03 and 1 at 2.34 to 2.40 Å) [TiO₆ octahedron, uneven bonds, angles 77 to 104°]. O1 and O13 have 2 Ti (1 at 1.94 and 1 at 2.34 to 2.37 Å) and 3 La at 2.50 to 2.79 Å. O2, O6, O8 and O12 have 2 Ti at 1.96 to 2.03 Å (136 to 149° apart) and 2 La at 2.40 to 2.74 Å. O3, O5 and O11 have 1 Ti at 1.82 to 1.91 Å and 3 La at 2.45 to 2.58 Å. O4 and O14 have 2 Ti (1 at 1.80 and 1 at 2.36 to 2.40 Å) (151° apart) and 2 La at 2.71 to 2.77 Å. O7 has 2 Ti at 1.99 and 2.00 Å (165° apart) and 3 La (1 at 2.61, 1 at 2.91 and 1 at 3.04 Å). O9 has 2 Ti at 1.98 and 2.01 Å (166° apart) and 3 La (1 at 2.56, 1 at 3.01 and 1 at 3.03 Å). O10 has 1 Ti at 1.77 Å and 2 La at 2.42 and 2.48 Å. The shortest La–Ti distance is 3.37 Å, Ti–Ti 3.69 Å and La–La 3.89 Å.", "Formation energy: −3.655 eV per atom, from double hcp La (space group P6_3/mmc, antiferromagnetic in LAK, unlike the real metal), ω-Ti (space group P6/mmm, ferrimagnetic in LAK, unlike the real metal; LAK puts this form 16 meV per atom lower than hcp Ti) and O₂ molecules.", "Magnetism: no moments survive from a start with parallel spins.", "Band gap (LAK): 3.50 eV, indirect, from a point near k = (0, 0.17, 0) to Γ. At their nearest, the two edges' k-points lie 0.19 Å⁻¹ apart. The least direct gap is 3.51 eV, at Γ. Here k is in the reciprocal axes of the conventional cell."]}, "run_times": {"this_calculation": ["The learned potential PET-MAD, first guess at the structure, which DFT may not use (44 atoms): 22 s on 4 vCPUs (AMD EPYC).", "VASP, LAK single point, 2 runs (44 atoms): 47 min (12 k-points, spin-polarised, light settings) and 62 min (36 k-points) on 16 vCPUs (Intel Xeon).", "The learned potential PET-OMat, finite-difference Hessian to precondition DFT's relaxation (44 atoms): 40 s on 4 vCPUs (AMD EPYC).", "VASP, LAK relaxation (44 atoms, 12 k-points, 6 steps): 2.9 h on 16 vCPUs (Intel Xeon).", "VASP, LAK single point with band energies (44 atoms, 18 k-points, bands at 86 k-points): 75 min on 16 vCPUs (Intel Xeon).", "Together these used 96 vCPU-hours."]}}